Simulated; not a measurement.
{"formula": "CaCoF5", "space_group": "C2/m", "property": "magnetic ground state among collinear orders", "method": {"name": "r²SCAN+U (U = 2.3 eV on Co)", "program": "dft", "known_error": "On oxides and halides with a U in our tests, it told rightly whether a magnet has a net moment or is an antiferromagnet in 158 of 184, missed measured ordered moments by 0.3 μB on average, and gave an order to 10 of 11 that really have none. Its competing phases and elements may have used any of our builds. Put on one zero, their energies agreed within 0.13 meV per atom in nine of ten, but about one magnetic run in fifty ended in another state."}, "notes": ["The moments are spins alone, and a site's is that within a sphere whose radius is about 0.4 of its atom's shortest bond.", "A label such as F2 counts that element's sites, in the structure's order.", "In our tests on five chlorides and bromides, the gap in r²SCAN with a U was up to 1.5 eV too narrow. We have tested no fluoride, whose gap may be several eV too narrow."], "caution": "Some of these results are doubtful; see the notes after them.", "values": {"magnetic_order": "antiferromagnetic", "kind_of_order_is_decided_in_this_method": true, "net_moment_μB_per_formula_unit": 0.0, "site_moments_μB": {"Co": [3.11, -3.11], "F2": [0.15, -0.15], "F3": [0.07, -0.07]}, "list_of_orders": [{"order": "the ground state's order (spins opposed in all of the Co–Co pairs at 3.87 Å, half at 5.50 Å, half at 5.57 Å and all at 6.49 Å)", "energy_meV_per_magnetic_atom": -71}, {"order": "spins opposed in all of the Co–Co pairs at 3.87 Å, half at 5.50 Å, half at 5.57 Å and none at 6.49 Å", "energy_meV_per_magnetic_atom": -70}, {"order": "spins opposed in none of the Co–Co pairs at 3.87 Å, none at 5.50 Å, all at 5.57 Å and all at 6.49 Å", "energy_meV_per_magnetic_atom": -2.1}, {"order": "spins opposed in none of the Co–Co pairs at 3.87 Å, all at 5.50 Å, none at 5.57 Å and all at 6.49 Å", "energy_meV_per_magnetic_atom": -2.1}, {"order": "parallel spins", "energy_meV_per_magnetic_atom": 0}]}, "structure": {"cell": {"a": 10.341, "b": 3.854, "c": 6.508, "beta": 128.37}, "sites": [["Ca", "2a", 0, 0, 0], ["Co", "2d", 0, 0.5, 0.5], ["F", "2c", 0, 0, 0.5], ["F", "4i", 0.2735, 0, 0.289], ["F", "4i", 0.4896, 0, 0.1899]], "relaxed_in": "r²SCAN+U (U = 2.3 eV on Co)", "starting_structure": "a calculated one from the Open Quantum Materials Database"}, "ground_state": {"method": "r²SCAN+U", "program": "dft", "energy_above_hull_meV_per_atom": 23}, "notes_on_the_results": {"notes": ["By their coarse meshes of k-points, the list's energies can be several meV off.", "The crystal's relaxation began in space group P-1 with 7 atoms in the primitive cell, and ended within 0.03 Å of the higher symmetry of space group C2/m.", "The crystal lies 23 meV per atom above another structure of this formula, one from OQMD in space group C2/c.", "Spins are opposed in all of the Co–Co pairs at 3.85 Å and in half at 5.52 Å. The spins form alternating (1 1 −1) layers, 3.3 Å apart. The pairs that F bridges at over 140° are Co–F–Co at 3.85 Å (180°), all opposed.", "This is the lowest state found from 11 collinear starts. The list's distances and energies, per Co, are from rougher runs with fewer k-points, on the structure relaxed from parallel spins. With the two compared states relaxed and with the full k-points, this state lies 71 meV per Co below parallel spins. The list leaves out further states, from −0.1 up.", "The electrons with a U may settle in several states, and this is the lowest that a search found in this cell."]}}